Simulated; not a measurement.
{"formula": "SnIrO4", "space_group": "Cmmm", "property": "Mössbauer parameters", "of": {"nucleus": "193Ir"}, "method": {"name": "r²SCAN", "program": "dft", "known_error": "These runs use the DFT code's usual PAW data, as the ground state did."}, "notes": ["The hyperfine field rests on the calculated magnetic order, leaves out its orbital and dipolar parts, which can be as large, and isn't given as a value. It has hardly been tested at this nucleus, and may be several times off.", "Spin–orbit coupling is left out, which can move the gradients at and beside Sn and Ir. In our tests it moved some heavy elements' by next to nothing, and Bi's in Bi₂Se₃ by over half.", "The gradients are those of the magnetic state, whose order, uneven filling of the orbitals or slight distortion can give a site a gradient or an asymmetry that the structure's symmetry forbids.", "The gradient at Ir depends on how its open d shell is filled, which spin–orbit coupling, left out here, can change. In our tests on four salts of Fe with nearly degenerate d orbitals, the splittings were mostly 1.6 to 3 times too large.", "The remaining notes are on the crystal's structure and ground state.", "Without a U, r²SCAN can turn an insulating oxide or halide with moments into a metal.", "The magnetic orders were compared without spin–orbit coupling, which is strong on Ir, and can change which is lowest.", "r²SCAN can give a metal moments that are too large, or that the real one lacks, and can choose the wrong order."], "structure": {"cell": {"a": 6.562, "b": 6.565, "c": 3.196}, "sites": [["Sn", "2a", 0, 0, 0], ["Ir", "2c", 0.5, 0, 0.5], ["O", "4h", 0.1966, 0, 0.5], ["O", "4i", 0, 0.3161, 0]], "relaxed_in": "r²SCAN", "starting_structure": "a calculated one from the Open Quantum Materials Database"}, "values": {"sites": {"Ir": {"isomer_shift_mm_per_s": -1.03, "quadrupole_splitting_mm_per_s": -2.34, "Vzz_1e21_V_per_m2": -15.1, "asymmetry": 0.14, "Vzz_axis": "along c", "contact_hyperfine_field_T": null}}}, "ground_state": {"method": "r²SCAN", "program": "dft", "energy_above_hull_meV_per_atom": 94, "magnetic_order": "antiferromagnetic"}, "notes_on_the_results": {"notes": ["The parameters are for atoms at rest. Velocities are for the γ ray of 73 keV. The splitting has the sign of eQVzz, for the ground level's tabulated quadrupole moment Q of +751 mb (Stone, IAEA, INDC(NDS)-0833, 2021).", "At Ir the calculation gives a contact hyperfine field of size 30.1 T.", "By Löwdin's projections in the DFT code, Ir's d orbitals hold 6.99 electrons, and dxy + dx²−y² − (dxz + dyz)/2 − dz² is +0.04, with z along the axis of Vzz. These counts move charge from anions to cations, so they compare only between sites with like neighbours, and to about 0.03 electron. A positive imbalance makes Vzz more positive, but uneven p orbitals, which aren't counted, often outweigh it.", "The isomer shift is against Ir metal, from the density at the nucleus by a straight line that is fitted to the measured shifts of 7 sites. So few sites make the known error itself unsure, and five of them are complex ions, which we calculated in salts of our own choice.", "The remaining notes are on the crystal's structure and ground state.", "The crystal's relaxation began in space group P2/m with 6 atoms in the primitive cell, and ended within 0.03 Å of the higher symmetry of space group Cmmm."]}, "run_times": {"this_property": ["r²SCAN single point with electric field gradients (12 atoms, 1,300 k-points, spin-polarised): 64 s on 16 vCPUs (Intel Xeon).", "r²SCAN single point with electric field gradients on a coarser k-mesh as a check (12 atoms, 640 k-points, spin-polarised): 61 s on 4 vCPUs (Intel Xeon).", "r²SCAN single point (12 atoms, 640 k-points, spin-polarised): 26 s on 16 vCPUs (AMD EPYC).", "Together these used 28 vCPU-minutes."]}}